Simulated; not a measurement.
{"formula": "BaPr2MnS5", "space_group": "I4/mcm", "property": "surface energy and band edges", "of": {"face": "(1 0 1)", "termination": "half a plane of S, with S at 0.12 Å and Pr at 1.12 Å beneath it as cut"}, "method": {"name": "r²SCAN on a slab, with HSE06 for the band edges that are marked so", "program": "our DFT code", "known_error": "Magnets with a gap are untested, and on ten faces of other crystals ionisation energies were on average 0.8 eV too low in r²SCAN and 0.4 eV off in HSE06, and up to 1.7 and 1.1 too low."}, "notes": ["The slab was started in the crystal's magnetic order, and no other was tried at the face.", "The moments are sizes, for each element's outermost atoms, however deep those lie. Each is within a sphere whose radius is about 0.4 of its atom's shortest bond, so a change in that bond at the face changes the value by that alone.", "The cut leaves half of one plane on each side, and a face that ends in a whole plane can have very different values.", "The slab's atoms weren't shaken in DFT, so any distortion that orders the orbitals at the face may have been missed. In our tests with a U on six faces whose ions have a choice of orbitals, shaking lowered two surface energies, by 12 and 23%.", "The band edges leave out the 4f levels of Pr, which may really lie in the gap and set the ionisation energy or the affinity.", "The slab is bare and stoichiometric. A learned potential (PET-OMat) chose its cut and starting positions, from which r²SCAN relaxed it, with its middle held. A reconstruction may have been missed.", "The remaining notes are on the crystal's structure and ground state.", "Pr is calculated as trivalent, with its 4f electrons held in the core, so their moment and levels are left out. Its PAW file is pslibrary's, regenerated with an added f projector that was set by agreement with VASP.", "r²SCAN can choose the wrong magnetic order, or give one to a crystal that really has none."], "caution": "Some of these results are doubtful; see the notes after them.", "structure": {"cell": {"a": 7.963, "c": 13.801}, "sites": [["Ba", "4a", 0, 0, 0.25], ["Pr", "8h", 0.1618, 0.6618, 0], ["Mn", "4b", 0, 0.5, 0.25], ["S", "4c", 0, 0, 0], ["S", "16l", 0.1508, 0.6508, 0.3659]], "relaxed_in": "r²SCAN", "starting_structure": "a measured one from the Crystallography Open Database", "slab": {"atoms": 108, "thickness_A": 20.7, "surface_cell": {"a": 8.91, "b": 14.36, "gamma": 97.1}}}, "values": {"surface_energy_J_per_m2": 0.75, "ionisation_energy_eV": 5.48, "electron_affinity_eV": 4.07, "ionisation_energy_hse06_eV": 6.0, "electron_affinity_hse06_eV": 3.89, "gap_at_face_eV": 1.41, "tensile_surface_stress_averaged_over_directions_N_per_m": 0.3, "outer_atoms_move_out_from_slab_middle_A": {"S": 0.14}, "moment_within_spheres_of_topmost_atoms_μB": {"Mn": 4.0}, "their_moment_within_spheres_in_the_crystal_μB": {"Mn": 3.99}}, "ground_state": {"method": "r²SCAN", "program": "our DFT code", "energy_above_hull_meV_per_atom": 0, "magnetic_order_without_4f_moments": "antiferromagnetic"}, "notes_on_the_results": {"notes": ["Relaxing moves Pr atoms by up to 1.3 Å, so the values are of a face that has rearranged, and may no longer end as it was cut.", "The cut breaks 9.5 Pr–S (2.99 to 3.10 Å), 7.9 Ba–S (3.42 to 3.45 Å) and 3.2 Mn–S (2.33 Å) bonds per nm², besides 1.6 Pr–Pr (3.64 Å) contacts, for the two new faces together.", "Another cut of this face gives 0.81 J/m², as the mean of its two sides.", "The remaining notes are on the crystal's structure and ground state.", "Without a U, the gap in r²SCAN of a compound with moments on an open d shell can be several times too narrow."]}, "run_times": {"this_property": ["The learned potential PET-OMat, first guess at the structure, which DFT may not use (18 atoms): 10 s on 4 vCPUs (AMD EPYC).", "The learned potential PET-OMat, screening and relaxations of candidate slabs, 4 runs (at most 96 atoms): from 89 s (1 face) to 5.4 min (12 faces) on 16 vCPUs (AMD EPYC), summing to 10 min.", "Our DFT code, r²SCAN relaxation in a fixed cell, 10 runs (spin-polarised, cell with vacuum): from 51 s (36 atoms, 6 k-points, 5 steps) to 3.7 min (108 atoms, 4 k-points, 6 steps) on 16 vCPUs (AMD EPYC), summing to 19 min.", "Our DFT code, r²SCAN single point, 18 runs (spin-polarised): from 20 s (36 atoms, 4 k-points, cell with vacuum) to 3.5 min (108 atoms, 6 k-points, cell with vacuum) on 16 vCPUs (AMD EPYC), summing to 18 min.", "Our DFT code, r²SCAN single point, 3 runs (18 atoms, spin-polarised): from 43 s (30 k-points) to 60 s (36 k-points) on 4 vCPUs (AMD EPYC), summing to 2.5 min.", "Our DFT code, r²SCAN single point with band energies, 5 runs (spin-polarised, cell with vacuum): from 2.6 min (54 atoms, 9 k-points, bands at 20 k-points) to 9.4 min (108 atoms, 6 k-points, bands at 17 k-points) on 16 vCPUs (AMD EPYC), summing to 22 min.", "Our DFT code, r²SCAN single point with band energies (18 atoms, 16 k-points, bands at 1 k-point, spin-polarised): 19 s on 4 vCPUs (AMD EPYC).", "Our DFT code, HSE06 single point with band energies (18 atoms, 16 k-points, bands at 2 k-points, spin-polarised): 3.4 min on 16 vCPUs (AMD EPYC).", "Our DFT code, HSE06 single point, 2 runs (72 atoms, 2 k-points, spin-polarised, cell with vacuum): 43 to 47 min each on 32 vCPUs.", "Our DFT code, HSE06 single point, 3 runs (36 atoms, 4 k-points, spin-polarised, cell with vacuum): 27 to 30 min each on 16 vCPUs (AMD EPYC), summing to 85 min.", "Together these used 91 vCPU-hours.", "These runs were for 5 cuts of its faces together."]}}